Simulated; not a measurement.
{"formula": "ZnO", "space_group": "P6_3mc", "property": "surface energy and band edges", "of": {"face": "(1 1 -2 0)", "termination": "ZnO, with ZnO at 1.61 Å beneath it as cut"}, "method": {"name": "r²SCAN on a slab, with HSE06 for the band edges that are marked so", "program": "dft", "known_error": "In our tests on ten faces, ionisation energies were on average 0.4 eV off in HSE06 and 0.8 in r²SCAN, and up to 1.1 and 1.7 too low (MgO), and seven faces' affinities 0.3 and 0.4 eV off on average, and up to 0.9 and 1.2; the surface energy is untested."}, "notes": ["The cut breaks 13.7 Zn–O (1.97 Å) bonds per nm², for the two new faces together.", "The slab is bare and stoichiometric. A learned potential (PET-OMat) chose its cut and starting positions, from which r²SCAN relaxed it, with its middle held. A reconstruction may have been missed.", "The remaining notes are on the crystal's structure and ground state.", "A crystal with this formula and space group has been made, but this one began from another, predicted structure, and needn't have the same arrangement of atoms.", "The gap of an oxide of Zn, Cd, In or tetravalent Sn in r²SCAN is often half the real one."], "structure": {"cell": {"a": 3.224, "c": 15.732}, "sites": [["Zn", "2a", 0, 0, 0], ["Zn", "2b", "1/3", "2/3", 0.1665], ["Zn", "2b", "1/3", "2/3", 0.8333], ["O", "2a", 0, 0, 0.1252], ["O", "2b", "1/3", "2/3", 0.292], ["O", "2b", "1/3", "2/3", 0.9588]], "relaxed_in": "r²SCAN", "starting_structure": "a calculated one from the Open Quantum Materials Database", "slab": {"atoms": 132, "thickness_A": 17.7, "surface_cell": {"a": 5.58, "b": 15.73, "gamma": 90.0}}}, "values": {"surface_energy_J_per_m2": 1.15, "ionisation_energy_eV": 6.12, "electron_affinity_eV": 4.95, "ionisation_energy_hse06_eV": 6.94, "electron_affinity_hse06_eV": 4.5, "gap_at_face_eV": 1.16, "tensile_surface_stress_averaged_over_directions_N_per_m": -0.5, "outer_atoms_move_out_from_slab_middle_A": {"Zn": -0.22, "O": 0.01}}, "measured": ["Measured on ZnO (wurtzite, P63mc): electron affinity 4.57 eV (298 K).", "Measured on ZnO (wurtzite, P63mc): electron affinity 4.35 eV.", "Measured on ZnO (zincite, P63mc): ionisation energy 7.8 eV (film, nanostructure, nanocrystalline coating, surface not cleaned in vacuum, XPS valence band edge)."], "ground_state": {"method": "r²SCAN", "program": "dft", "energy_above_hull_meV_per_atom": 6, "magnetic_order": "none"}, "notes_on_the_results": {"notes": ["The remaining notes are on the crystal's structure and ground state.", "The crystal lies 6 meV per atom above another structure of this formula, a measured one (COD 2300450) in space group P6_3mc too but with its atoms arranged differently."]}, "run_times": {"this_property": ["The learned potential PET-OMat, first guess at the structure, which DFT may not use (12 atoms): 8 s on 4 vCPUs (AMD EPYC).", "The learned potential PET-OMat, screening and relaxations of candidate slabs, 3 runs (at most 128 atoms): from 2.2 min (1 face) to 7.4 min (13 faces) on 16 vCPUs, summing to 13 min.", "r²SCAN relaxation in a fixed cell, 9 runs (cell with vacuum): from 24 s (48 atoms, 5 k-points, 5 steps) to 1.7 min (72 atoms, 14 k-points, 7 steps) on 16 vCPUs (AMD EPYC), summing to 8.2 min.", "r²SCAN single point, 16 runs: from 17 s (48 atoms, 10 k-points, cell with vacuum) to 4.7 min (72 atoms, 68 k-points, cell with vacuum) on 16 vCPUs (AMD EPYC), summing to 18 min.", "r²SCAN single point, 7 runs: from 18 s (12 atoms, 120 k-points) to 46 s (84 atoms, 3 k-points, cell with vacuum) on 4 vCPUs (AMD EPYC), summing to 3.3 min.", "r²SCAN single point with band energies, 4 runs (cell with vacuum): from 1.9 min (72 atoms, 18 k-points, bands at 25 k-points) to 3.1 min (132 atoms, 8 k-points, bands at 18 k-points) on 16 vCPUs (AMD EPYC), summing to 9.4 min.", "r²SCAN single point with band energies, 2 runs (12 atoms, bands at 1 k-point): 8 s (98 k-points) and 10 s (162 k-points) on 4 vCPUs (AMD EPYC).", "HSE06 single point (12 atoms, 162 k-points): 12 s on 16 vCPUs (AMD EPYC).", "HSE06 single point, 4 runs (cell with vacuum): from 85 s (48 atoms, 5 k-points) to 2.8 min (48 atoms, 14 k-points) on 16 vCPUs (AMD EPYC), summing to 7.9 min.", "Together these used 15 vCPU-hours.", "These runs were for 4 cuts of its faces together."]}}